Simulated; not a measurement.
{"formula": "Sr2CrMoO6", "space_group": "C2/m", "property": "relaxed structure and formation energy", "method": {"name": "r²SCAN+U (U = 1 eV on Cr and 2.7 eV on Mo)", "program": "dft", "known_error": "On oxides and halides with a U in our tests, it missed measured formation enthalpies by 0.03 eV per atom and volumes by 1% on average. Its competing phases and elements may have used any of our builds. Put on one zero, their energies agreed within 0.13 meV per atom in nine of ten, but about one magnetic run in fifty ended in another state."}, "notes": ["A learned potential took the relaxation's first steps, and DFT finished it. No distortion of lower symmetry was looked for, except any that an order of spins or orbitals brings, so the crystal may be unstable against one.", "The hull is built from a list of measured and predicted phases of these elements, in the same method. Most of those were relaxed by a learned potential and then loosely by DFT, which in a few left the potential's cell as it was.", "The energies of the metals with a U, and of O₂, F₂ and Cl₂, each have a shift that is fitted to measured formation enthalpies.", "A label such as O1 counts that element's sites, in the structure's order.", "The formation energy is relative to fcc Sr (ferromagnetic in r²SCAN, unlike the real metal; the moments lower that metal by about 8 meV per Sr atom), Cr's fitted energy, Mo's fitted energy and O₂'s fitted energy.", "Its gap is called direct or indirect in the zone of the magnetic cell, which is twice as large as the crystal's primitive cell and folds its bands.", "The gap in r²SCAN+U may be too narrow, but a U on Mo or W can also open a gap in a crystal that is really a metal.", "r²SCAN+U can choose the wrong magnetic order, or give one to a crystal that really has none.", "With a U, an order of the d orbitals can distort a crystal far more than it really does."], "caution": "Some of these results are doubtful; see the notes after them.", "values": {"formation_energy_eV_per_atom": -2.734, "energy_above_hull_meV_per_atom": 0, "band_gap_eV": 0.78, "gap_is_direct": true, "least_direct_gap_eV": 0.78, "density_g_per_cm3": 5.77, "volume_Å3_per_atom": 12.05, "magnetic_order": "antiferromagnetic", "kind_of_order_is_decided_in_this_method": true, "net_moment_μB_per_formula_unit": 0.0, "dimensions_of_bonding": 3, "is_polar": false, "nearest_neighbours_Å": {"Mo–O": 1.9, "Cr–O": 1.96, "Sr–O": 2.62}, "neighbours": {"Sr": "12 O at 2.62 to 2.98 Å [SrO₁₂ cuboctahedron]", "Cr": "6 O (2 at 1.96 and 4 at 1.97 Å) [CrO₆ octahedron]", "Mo": "6 O (2 at 1.90 and 4 at 2.00 Å) [MoO₆ octahedron]", "O1": "1 Mo at 1.90 Å, 1 Cr at 1.96 Å (Mo–O–Cr 169°) and 4 Sr (1 at 2.62, 2 at 2.80 and 1 at 2.98 Å)", "O2": "1 Cr at 1.97 Å, 1 Mo at 2.00 Å (Cr–O–Mo 172°) and 4 Sr at 2.65 to 2.87 Å"}, "shortest_distances_of_other_pairs_Å": {"Sr–Mo": 3.39, "Sr–Cr": 3.39, "Sr–Sr": 3.84, "Cr–Mo": 3.84}, "lowest_mixture_of_other_formulas": [{"formula": "Sr3Cr2MoO9", "space_group": "P-3m1", "share_of_atoms": 0.75, "formation_energy_eV_per_atom": -2.755, "structure_is_from": "Alexandria"}, {"formula": "SrMoO3", "space_group": "P-1", "share_of_atoms": 0.25, "formation_energy_eV_per_atom": -2.637, "structure_is_from": "the Materials Project"}], "energy_above_that_mixture_meV_per_atom": -8}, "structure": {"cell": {"a": 9.513, "b": 5.594, "c": 5.608, "beta": 126.12}, "sites": [["Sr", "4i", 0.2501, 0, 0.7479], ["Cr", "2a", 0, 0, 0], ["Mo", "2d", 0, 0.5, 0.5], ["O", "4i", 0.2541, 0, 0.2198], ["O", "8j", 0.0184, 0.2486, 0.2666]], "relaxed_in": "r²SCAN+U (U = 1 eV on Cr and 2.7 eV on Mo)", "before_relaxation": {"source": "a calculated one from the Open Quantum Materials Database", "space_group": "Fm-3m", "cell": {"a": 7.858}, "sites": [["Sr", "8c", 0.25, 0.25, 0.25], ["Cr", "4a", 0, 0, 0], ["Mo", "4b", 0.5, 0.5, 0.5], ["O", "24e", 0.2507, 0, 0]]}}, "notes_on_the_results": {"notes": ["The crystal's relaxation began in space group Fm-3m with 10 atoms in the primitive cell, and didn't keep that symmetry.", "Through its 12 O, Sr shares faces with 6 Sr, 4 Cr and 4 Mo, and corners with 12 Sr. Through its 6 O, Cr shares faces with 8 Sr, and corners with 6 Mo. Through its 6 O, Mo shares faces with 8 Sr, and corners with 6 Cr.", "Another structure of this formula, one from the Materials Project in space group I4/mmm, lies 2 meV per atom above the crystal, which counts as a tie, and has nearly the same volume.", "Occupations of the d shells' natural orbitals, out of 1 for each spin, with U = 1 eV on Cr and 2.7 eV on Mo: Cr, majority 0.98, 0.96 × 2, 0.30, 0.29 and minority 0.24 × 2, 0.14, 0.11 × 2; Mo, majority 0.97, 0.40, 0.37 × 2, 0.36 and minority 0.37, 0.36, 0.32 × 2, 0.28.", "The electrons with a U may settle in several states, and this is the lowest that a search found in this cell. The orbitals with a U have less symmetry than the starting structure, and the atoms were free to follow."]}, "run_times": {"relaxation_and_ground_state": ["r²SCAN+U single point, 6 runs (10 atoms, 4×4×4 k-mesh, spin-polarised): 10 to 57 s each on 4 vCPUs (AMD EPYC), summing to 2.1 min.", "r²SCAN+U search for the lowest filling of the orbitals, 3 runs (spin-polarised, light settings): from 14 s (20 atoms, 12 k-points) to 80 s (10 atoms, 3×3×3 k-mesh) on 4 vCPUs (AMD EPYC), summing to 2.4 min.", "r²SCAN+U single point, 11 runs: from 9 s (10 atoms, 144 k-points, light settings) to 30 s (10 atoms, 4×4×4 k-mesh, spin-polarised) on 4 vCPUs (AMD EPYC), summing to 2.7 min.", "r²SCAN+U single point, 14 runs (spin-polarised): from 10 s (20 atoms, 72 k-points, light settings) to 28 s (20 atoms, 96 k-points, light settings) on 16 vCPUs (AMD EPYC), summing to 3.6 min.", "r²SCAN+U relaxation (10 atoms, 6×6×6 k-mesh, spin-polarised, 6 steps): 28 s on 4 vCPUs (AMD EPYC).", "r²SCAN+U relaxation, 3 runs (spin-polarised): from 11 s (10 atoms, 196 k-points, 5 steps) to 33 s (20 atoms, 72 k-points, 10 steps) on 16 vCPUs (AMD EPYC), summing to 74 s.", "r²SCAN+U single point with band energies, 3 runs (20 atoms, 150 k-points, spin-polarised): from 17 s (bands at 17 k-points) to 26 s (bands at 166 k-points) on 16 vCPUs (AMD EPYC), summing to 62 s.", "Together these used 2.1 vCPU-hours."]}}